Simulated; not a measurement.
{"formula": "YN", "space_group": "Fm-3m", "property": "point defect", "of": {"defect": "N vacancy"}, "method": {"name": "HSE06 supercell at one k-point, with the atoms held where r²SCAN left them after a search in PBEsol, and corrected for its size", "program": "VASP 6.6.1, with our DFT code for the band gap and the permittivities, and pydefect 0.10.1 for the correction", "known_error": "Seven anion vacancies' levels were 0.5 eV from measured ones on average."}, "notes": ["Charges from +3 to +1 were calculated, in a supercell of 54 atoms whose images lie 10.4 Å apart. There, at one mean-value k-point, away from Γ, VASP relaxed five defect structures with PBEsol, and then, with r²SCAN, the best at each charge that the defect held. A relaxation stops, often at its first step in the second functional, once it is predicted to gain under 4 meV more in the first or 8 meV in the second, and that gain is counted. One that runs out of steps may have up to 50 meV left. The size correction (after Kumagai and Oba) uses a static permittivity of 79."], "caution": "Some of these results are doubtful; see the notes after them.", "structure": {"cell": {"a": 4.896}, "sites": [["Y", "4a", 0, 0, 0], ["N", "4b", 0.5, 0.5, 0.5]], "relaxed_in": "r²SCAN", "starting_structure": "a measured one from the Crystallography Open Database"}, "values": {"host_band_gap_eV": 1.1, "stable_charges": null, "transition_levels": [{"charges": "+3/+2", "above_valence_band_eV": 0.16, "below_conduction_band_eV": 0.93}, {"charges": "+2/+1", "above_valence_band_eV": null, "below_conduction_band_eV": null}, {"charges": "+1/0", "above_valence_band_eV": null, "below_conduction_band_eV": null}]}, "ground_state": {"method": "r²SCAN", "program": "our DFT code", "energy_above_hull_meV_per_atom": 0, "magnetic_order": "none"}, "notes_on_the_results": {"notes": ["VASP then ran HSE06 on three of the defect's structures and on the perfect cell, with the atoms held. Those are the states that were stable in r²SCAN or might become so, and the hybrid hasn't tested any other charge. The valence-band top is the perfect cell's highest level, moved by r²SCAN's step from its k-point to the true top, and the gap of 1.1 eV is HSE06's by our DFT code.", "As the Fermi level rises through the gap, the defect's charge seems to go from +3 to +2, then +1, then 0. (+3/+2) lies 0.16 eV above the valence-band top and 0.93 eV below the conduction-band bottom. (+2/+1) isn't settled: at a charge of +1, a further electron may well be held like the one before it, but this method can't show by how much. (+1/0) isn't settled: at a charge of +1, a further electron may well be held like the one before it, but this method can't show by how much. It isn't known whether the defect can turn negative.", "Counting from the valence-band top, the study from r²SCAN's energies, in the same gap, has (+3/+2) at 0.22 eV; (+2/+1) not settled; (+1/0) not settled. Not all of that study's levels are settled.", "At a charge of +3, its 6 nearest Y (at first 2.45 Å away) move about 0.2 Å outwards. At a charge of +2, with one unpaired electron and 80% of the atoms' spin on six Y, its 6 nearest Y (at first 2.45 Å away) move about 0.15 Å outwards.", "That near the valence-band top, and at so high a charge, (+3/+2) may not lie in the gap at all, given the error of the correction for the cell's size.", "These further numbers aren't settled. By HSE06's own states, at +3, +2 and +1, (+2/+1) lies 0.18 eV inside the conduction band.", "The remaining notes are on the crystal's structure and ground state.", "At its size, the gap in r²SCAN is typically 20 to 40% too narrow, by our tests, and can be under half the real one."]}, "run_times": {"this_property": ["Our DFT code, r²SCAN single point (2 atoms, 7×7×7 k-mesh): 4 s on 4 vCPUs (AMD EPYC).", "Our DFT code, HSE06 single point (2 atoms, 8×8×8 k-mesh): 4 s on 16 vCPUs (AMD EPYC).", "Our DFT code, r²SCAN single point with band energies (2 atoms, 9×9×9 k-mesh, bands at 4 k-points): 7 s on 4 vCPUs (Intel Xeon).", "Our DFT code, r²SCAN DFPT Γ-point phonons, permittivity and Born charges with their ground state (2 atoms, 9×9×9 k-mesh, 15×15×15 k-mesh for the density and further k-points of its own for the field's response): 22 s on 4 vCPUs (Intel Xeon).", "pydefect, finite-size charge corrections, 11 runs: 2 to 3 s each on 4 vCPUs (AMD EPYC), summing to 23 s.", "Its runs, timed or not, include those on the perfect crystal, and the semilocal search for the defect's structures."]}}